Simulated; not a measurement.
{"formula": "Cs3OBr", "space_group": "P6_3/mmc", "property": "relaxed structure and formation energy", "method": {"name": "r²SCAN+rVV10", "program": "dft"}, "notes": ["A learned potential took the relaxation's first steps, and DFT finished it. No distortion of lower symmetry was looked for, except any that an order of spins or orbitals brings, so the crystal may be unstable against one.", "The hull is built from a list of measured and predicted phases of these elements, in the same method. Most of those were relaxed by a learned potential and then loosely by DFT, which in a few left the potential's cell as it was.", "The formation energy is relative to bcc Cs, O₂ molecules and solid Br₂.", "The relaxed crystal is itself among the listed phases, one from the Materials Project.", "The gap in r²SCAN+rVV10 is typically 20 to 30% too narrow, by our tests."], "values": {"formation_energy_eV_per_atom": -1.576, "energy_above_hull_meV_per_atom": 0, "cohesive_energy_eV_per_atom": 2.91, "band_gap_eV": 2.21, "gap_is_direct": false, "least_direct_gap_eV": 2.23, "density_g_per_cm3": 4.57, "volume_Å3_per_atom": 35.95, "magnetic_order": "none", "dimensions_of_bonding": 3, "is_polar": false, "nearest_neighbours_Å": {"Cs–O": 2.78, "Cs–Br": 3.86}, "neighbours": {"Cs": "2 O at 2.78 Å (78° apart), 8 Cs (2 at 3.74, 2 at 3.97 and 4 at 4.11 Å) and 4 Br (2 at 3.86 and 2 at 4.18 Å) [CsO₂Br₄ octahedron, uneven bonds, angles 78 to 113°]", "O": "6 Cs at 2.78 Å", "Br": "12 Cs (6 at 3.86 and 6 at 4.18 Å)"}, "lowest_mixture_of_other_formulas": [{"formula": "Cs6OBr4", "space_group": "R-3c", "share_of_atoms": 0.55, "formation_energy_eV_per_atom": -1.828, "structure_is_from": "the Materials Project"}, {"formula": "Cs2O", "space_group": "R-3m", "share_of_atoms": 0.45, "formation_energy_eV_per_atom": -1.195, "structure_is_from": "the Materials Project"}], "energy_above_that_mixture_meV_per_atom": -33}, "structure": {"cell": {"a": 7.712, "c": 6.981}, "sites": [["Cs", "6h", 0.8382, 0.6764, 0.25], ["O", "2a", 0, 0, 0], ["Br", "2c", "1/3", "2/3", 0.25]], "relaxed_in": "r²SCAN+rVV10", "before_relaxation": {"source": "a calculated one from the Materials Project", "space_group": "P6_3/mmc", "cell": {"a": 7.841, "c": 7.128}, "sites": [["Cs", "6h", 0.8399, 0.6798, 0.25], ["O", "2a", 0, 0, 0], ["Br", "2c", "1/3", "2/3", 0.25]]}}, "notes_on_the_results": {"notes": ["Another structure of this formula, one built by analogy with a form of Cs₃OCl, in space group Pnma, lies 12 meV per atom above the crystal.", "No moments survive from a start with parallel spins.", "The band gap is indirect, from K to Γ. The least direct gap lies at Γ."], "on_the_method": {"known_error": "On compounds with a large volume per atom in our tests, it missed measured formation enthalpies by 0.06 eV per atom and volumes by 1.7% on average. Its competing phases and elements may have used any of our builds. Put on one zero, their energies agreed within 0.13 meV per atom in nine of ten, but about one magnetic run in fifty ended in another state."}}, "run_times": {"relaxation_and_ground_state": ["The learned potential PET-MAD, first guess at the structure, which DFT may not use (10 atoms): 10 s on 4 vCPUs (AMD EPYC).", "r²SCAN+rVV10 single point (10 atoms, 36 k-points, spin-polarised): 10 s on 4 vCPUs (Intel Xeon 6975P-C).", "r²SCAN+rVV10 relaxation (10 atoms, 36 k-points, 6 steps): 27 s on 4 vCPUs (Intel Xeon Platinum 8124M).", "r²SCAN+rVV10 relaxation (10 atoms, 150 k-points, 2 steps): 9 s on 16 vCPUs (Intel Xeon).", "r²SCAN+rVV10 single point with band energies, 2 runs (10 atoms, 36 k-points): 10 s (bands at 37 k-points) and 10 s (bands at 8 k-points) on 4 vCPUs.", "Together these used 6.9 vCPU-minutes."]}}